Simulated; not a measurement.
{"formula": "Sc3BSe6", "space_group": "Cmc2_1", "property": "electric field gradients and quadrupole couplings", "method": {"name": "r²SCAN", "program": "dft", "known_error": "In our tests on 74 crystals, 83 quadrupole couplings of various elements lay typically 10% from the measured ones, and within 25% four times in five, though small ones can be far off."}, "notes": ["The gradients are for atoms at rest. Vzz is the tensor's principal value of largest size. A coupling is the size of eQVzz/h, for the isotope's tabulated quadrupole moment Q (Stone, IAEA, INDC(NDS)-0833, 2021). A site's number counts its element's sites in the structure's order.", "The remaining notes are on the crystal's structure and ground state.", "The gap in r²SCAN is typically 20 to 30% too narrow, by our tests."], "caution": "Some of these results are doubtful; see the notes after them.", "structure": {"cell": {"a": 10.582, "b": 13.106, "c": 6.249}, "sites": [["Sc", "4a", 0, 0.0942, 0], ["Sc", "8b", 0.1818, 0.4011, 0.1162], ["B", "4a", 0, 0.3003, 0.6602], ["Se", "4a", 0, 0.2899, 0.3312], ["Se", "4a", 0, 0.4479, 0.7885], ["Se", "8b", 0.1554, 0.2353, 0.8133], ["Se", "8b", 0.1643, 0.0381, 0.306]], "relaxed_in": "r²SCAN", "starting_structure": "a calculated one from the Alexandria database"}, "values": {"sites": {"Sc1": {"Vzz_1e21_V_per_m2": -2.33, "asymmetry": 0.95, "isotope": "45Sc", "quadrupole_coupling_size_MHz": 12.4, "highest_NQR_line_MHz": 2.39}, "Sc2": {"Vzz_1e21_V_per_m2": -2.54, "asymmetry": 0.42, "isotope": "45Sc", "quadrupole_coupling_size_MHz": 13.5, "highest_NQR_line_MHz": 2.84}, "B": {"Vzz_1e21_V_per_m2": 0.145, "asymmetry": 0.23, "Vzz_axis": "along b", "isotope": "11B", "quadrupole_coupling_size_MHz": 0.143, "highest_NQR_line_MHz": 0.072}, "Se1": {"Vzz_1e21_V_per_m2": 23.6, "asymmetry": 0.07}, "Se2": {"Vzz_1e21_V_per_m2": 15.9, "asymmetry": 0.12}, "Se3": {"Vzz_1e21_V_per_m2": 20.2, "asymmetry": 0.44}, "Se4": {"Vzz_1e21_V_per_m2": -2.16, "asymmetry": 0.93}}}, "ground_state": {"method": "r²SCAN", "program": "dft", "energy_above_hull_meV_per_atom": 122, "magnetic_order": "none"}, "notes_on_the_results": {"notes": ["By Löwdin's projections, B's p orbital along the axis of Vzz holds 0.76 electrons, and the two across it 0.77 each on average. These counts move charge from anions to cations, so they compare only between sites with like neighbours, and to about 0.03 electron. In our tests an imbalance of under 0.2 electron followed the gradient poorly.", "Where the asymmetry is near 1, Vzz's sign and axis say little."]}, "run_times": {"this_property": ["r²SCAN single point with electric field gradients (20 atoms, 90 k-points): 73 s on 4 vCPUs (Intel Xeon).", "r²SCAN single point (20 atoms, 90 k-points): 93 s on 4 vCPUs (Intel Xeon).", "Together these used 11 vCPU-minutes."]}}